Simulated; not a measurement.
{"formula": "K8SnSb4", "space_group": "Fd-3m", "property": "Mössbauer parameters", "of": {"nucleus": "121Sb"}, "method": {"name": "r²SCAN+rVV10", "program": "dft", "known_error": "In our tests its isomer shifts missed 16 measured ones by 0.5 mm/s on average, and its quadrupole couplings missed 83 measured ones of various elements, three of them Sb's, by 10% in the median."}, "notes": ["The parameters are for atoms at rest. Velocities are for the γ ray of 37.13 keV. The coupling is eQVzz, for the ground level's tabulated quadrupole moment Q of −543 mb (Stone, IAEA, INDC(NDS)-0833, 2021).", "The isomer shift is against InSb, from the density at the nucleus by a straight line that is fitted to the measured shifts of 16 sites. In our tests that line put InSb itself at +0.47 mm/s, and not at zero. How well it ranks similar crystals hasn't been tested.", "Spin–orbit coupling is left out, which can move the gradients at and beside Sn and Sb. In our tests it moved some heavy elements' by next to nothing, and Bi's in Bi₂Se₃ by over half.", "The remaining notes are on the crystal's structure and ground state.", "With spin–orbit coupling a gap in r²SCAN+rVV10 is usually too narrow, so it needn't be nearer the real one than the gap without."], "caution": "The crystal's structure or ground state is in some doubt; see the notes after the results.", "values": {"sites": {"Sb": {"isomer_shift_mm_per_s": 0.63, "quadrupole_coupling_mm_per_s": -16.85, "Vzz_1e21_V_per_m2": 38.4, "asymmetry": 0, "Vzz_axis": "along ⟨111⟩ (towards a neighbouring Sn)"}}}, "structure": {"origin_choice": 2, "cell": {"a": 16.224}, "sites": [["K", "16c", 0, 0, 0], ["K", "48f", 0.3986, 0.125, 0.125], ["Sn", "8a", 0.125, 0.125, 0.125], ["Sb", "32e", 0.2283, 0.2283, 0.2283]], "relaxed_in": "r²SCAN+rVV10", "starting_structure": "a measured one from the Crystallography Open Database"}, "ground_state": {"method": "r²SCAN+rVV10", "program": "dft", "energy_above_hull_meV_per_atom": 0, "magnetic_order": "none"}, "notes_on_the_results": {"notes": ["By Löwdin's projections, Sb's valence shell holds 1.73 s and 4.45 p electrons, of which the p orbital along the axis of Vzz holds 1.10 electrons, and the two across it 1.67 each on average. These counts move charge from anions to cations, so they compare only between sites with like neighbours, and to about 0.03 electron. In our tests such counts followed large changes of a gradient, but not always those of about 10%. In a few test crystals an s electron was worth about −19 mm/s of shift, and a p electron +1.", "The remaining notes are on the crystal's structure and ground state.", "The ground state's band edges weren't searched for again with spin–orbit coupling, so its gap with that may be too wide.", "In r²SCAN+rVV10, a gap as narrow as this crystal's is often half the real one, or less."]}, "run_times": {"this_property": ["r²SCAN+rVV10 single point with electric field gradients (26 atoms, 4×4×4 k-mesh): 19 s on 16 vCPUs (AMD EPYC).", "r²SCAN+rVV10 single point (26 atoms, 4×4×4 k-mesh): 28 s on 16 vCPUs (AMD EPYC).", "Together these used 13 vCPU-minutes."]}}